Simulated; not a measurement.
{"formula": "Tl3Cr2PaSe6", "space_group": "C2/m", "property": "relaxed structure and formation energy", "method": {"name": "r²SCAN+rVV10", "program": "dft", "known_error": "On compounds of Pa to Cm in our tests, with or without rVV10, it missed over 50 measured formation enthalpies by 0.07 to 0.08 eV per atom and 147 volumes by 2.2% on average. Its competing phases and elements may have used any of our builds. Put on one zero, their energies agreed within 0.13 meV per atom in nine of ten, but about one magnetic run in fifty ended in another state."}, "notes": ["A learned potential took the relaxation's first steps, and DFT finished it. No distortion of lower symmetry was looked for, except any that an order of spins or orbitals brings, so the crystal may be unstable against one.", "The values with spin–orbit coupling rest on a further run, with no atom moved and the spins started along c. All the others leave it out. With Pa to Cm we haven't tested the coupling's effect on the formation energy against measurement, and it can differ much between functionals and between programs.", "The hull is built from a list of measured and predicted phases of these elements, in the same method. Most of those were relaxed by a learned potential and then loosely by DFT, which in a few left the potential's cell as it was.", "In our tests the cohesive energies of 22 transition metals missed by 0.4 eV per atom on average, and a compound carries its elements' errors in proportion.", "In our tests the cohesive energies of Th to Cm missed by up to 1 eV per atom.", "Without spin–orbit coupling, which lowers free atoms of Tl, Pb, Bi and Po, the cohesive energy is too high.", "The states at the Fermi level are averaged over about 0.1 eV.", "A label such as Tl1 counts that element's sites, in the structure's order.", "Our list of phases has no other structure of this formula, so none was compared.", "Few compounds of Pa have been made, so a missing competing phase is likelier than usual.", "A partly filled 5f shell has several states in r²SCAN, and a calculation can end in one that is up to 0.1 eV per atom above the lowest, with another gap and another ranking of the magnetic orders.", "The moments on protactinium are the spins alone, without the orbital moment, which opposes the spin and is usually as large or larger. The real moments on protactinium, and their order, may be quite different, or they may vanish.", "Protactinium has no stable isotope, so this crystal is radioactive.", "r²SCAN puts the filled 5f levels of protactinium too high and the empty ones too low, which can close a gap, and then makes its magnetic order unreliable.", "Without a U, r²SCAN+rVV10 can turn an insulating sulfide or selenide with moments into a metal, as r²SCAN did GaV₄S₈ in our tests, though most such metals had no gap in HSE06 either.", "r²SCAN+rVV10 can give a metal moments that are too large, or that the real one lacks, and can choose the wrong order.", "r²SCAN puts the magnetic metals Cr, Fe and Co too low in energy beside many of their compounds, so this crystal's energy above the hull may be too high."], "values": {"formation_energy_eV_per_atom": -0.882, "energy_above_hull_meV_per_atom": 21, "cohesive_energy_eV_per_atom": 4.02, "band_gap_eV": 0.0, "states_at_fermi_level_per_eV_per_atom": 0.48, "unenhanced_sommerfeld_coefficient_mJ_per_K2_per_mol_of_atoms": 1.13, "density_g_per_cm3": 7.75, "volume_Å3_per_atom": 25.4, "magnetic_order": "ferromagnetic", "kind_of_order_is_decided_in_this_method": true, "net_moment_μB_per_formula_unit": 8.0, "formation_energy_with_spin_orbit_eV_per_atom": -0.858, "band_gap_with_spin_orbit_eV": 0.0, "states_at_fermi_level_with_spin_orbit_per_eV_per_atom": 0.5, "dimensions_of_bonding": 3, "is_polar": false, "nearest_neighbours_Å": {"Cr–Se": 2.63, "Pa–Se": 2.79, "Tl–Se": 3.24}, "neighbours": {"Tl1": "6 Se (2 at 3.24 and 4 at 3.34 Å)", "Tl2": "6 Se (2 at 3.24, 2 at 3.33 and 2 at 3.35 Å) and 6 Tl at 3.74 to 3.91 Å", "Cr": "6 Se (4 at 2.63 and 2 at 2.65 Å) [CrSe₆ octahedron, angles 86 to 93°]", "Pa": "6 Se at 2.79 Å [PaSe₆ octahedron, angles 86 to 94°]", "Se1": "2 Cr at 2.63 Å, 1 Pa at 2.79 Å and 3 Tl (1 at 3.24 and 2 at 3.33 Å)", "Se2": "2 Cr at 2.63 and 2.65 Å, 1 Pa at 2.79 Å and 3 Tl (1 at 3.24, 1 at 3.34 and 1 at 3.35 Å)"}, "shortest_distances_of_other_pairs_Å": {"Cr–Cr": 3.85, "Cr–Pa": 3.85}, "lowest_mixture_of_other_formulas": [{"formula": "Tl4PaSe4", "space_group": "C2/m", "share_of_atoms": 0.375, "formation_energy_eV_per_atom": -0.884, "structure_is_from": "Alexandria"}, {"formula": "Cr3Se4", "space_group": "C2/m", "share_of_atoms": 0.365, "formation_energy_eV_per_atom": -0.826, "structure_is_from": "the Materials Project"}, {"formula": "Tl2PaSe3", "space_group": "Fddd", "share_of_atoms": 0.25, "formation_energy_eV_per_atom": -1.08, "structure_is_from": "Alexandria"}, {"formula": "Cr", "share_of_atoms": 0.01}], "energy_above_that_mixture_meV_per_atom": 21}, "structure": {"cell": {"a": 6.687, "b": 11.553, "c": 8.206, "beta": 105.9}, "sites": [["Tl", "2a", 0, 0, 0], ["Tl", "4g", 0, 0.3379, 0], ["Cr", "4h", 0, 0.1666, 0.5], ["Pa", "2d", 0, 0.5, 0.5], ["Se", "4i", 0.2105, 0, 0.6888], ["Se", "8j", 0.2389, 0.3236, 0.6917]], "relaxed_in": "r²SCAN+rVV10", "before_relaxation": {"source": "a calculated one from the Alexandria database", "space_group": "C2/m", "cell": {"a": 6.662, "b": 11.531, "c": 8.44, "beta": 105.38}, "sites": [["Tl", "2a", 0, 0, 0], ["Tl", "4g", 0, 0.3373, 0], ["Cr", "4h", 0, 0.1667, 0.5], ["Pa", "2d", 0, 0.5, 0.5], ["Se", "4i", 0.2057, 0, 0.6841], ["Se", "8j", 0.24, 0.3219, 0.6856]]}}, "notes_on_the_results": {"notes": ["Through its 6 Se, each Tl shares edges with 6 Tl, 4 Cr and 2 Pa, and corners with 4 Cr and 2 Pa. Through its 6 Se, Cr shares edges with 6 Tl, 3 Cr and 3 Pa, and corners with 6 Tl. Through its 6 Se, Pa shares edges with 6 Tl and 6 Cr, and corners with 6 Tl.", "The formation energy is relative to hcp Tl, antiferromagnetic bcc Cr, tetragonal Pa and trigonal Se."]}, "run_times": {"relaxation_and_ground_state": ["The learned potential PET-OMat, first guess at the structure, which DFT may not use (12 atoms): 11 s on 4 vCPUs (AMD EPYC).", "r²SCAN+rVV10 single point (12 atoms, 30 k-points, spin-polarised): 13 s on 4 vCPUs (AMD EPYC).", "r²SCAN+rVV10 single point, 19 runs (spin-polarised, light settings): from 15 s (12 atoms, 180 k-points) to 81 s (48 atoms, 48 k-points) on 16 vCPUs, summing to 13 min.", "r²SCAN+rVV10 relaxation, 6 runs (spin-polarised): from 61 s (12 atoms, 135 k-points, 8 steps) to 3.0 min (48 atoms, 96 k-points, 4 steps) on 16 vCPUs, summing to 9.8 min.", "r²SCAN+rVV10 single point with band energies, 2 runs (12 atoms, 384 k-points, spin-polarised): 60 s (bands at 10 k-points) and 82 s (bands at 227 k-points) on 16 vCPUs (Intel Xeon).", "r²SCAN+rVV10 single point with density of states (12 atoms, 63 k-points, 504-point k-mesh for the density of states, spin-polarised): 33 s on 16 vCPUs (Intel Xeon).", "r²SCAN+rVV10+SOC single point with density of states (12 atoms, 63 k-points, 504-point k-mesh for the density of states): 1.7 min on 16 vCPUs (Intel Xeon).", "Together these used 7.4 vCPU-hours."]}}